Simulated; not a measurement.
{"formula": "ZnAl2Se4", "space_group": "I-4", "property": "self-trapping of a carrier as a small polaron", "of": {"carrier": "electron"}, "method": {"name": "r²SCAN supercell at one k-point, searched from several distortions in PBEsol, with the carrier's self-interaction avoided by taking its energy from an orbital of the distorted, neutral cell and its forces from a run with a twentieth of it, and corrected for the cell's size", "program": "VASP 6.6.1, with our DFT code for the permittivities, and pydefect 0.10.1 for the correction", "known_error": "In 34 cases in oxides and halides, of which only three were free holes, it agreed with measurement on whether a carrier traps itself."}, "notes": ["A starting distortion around a single atom was calculated for Zn and Al, and for no other element.", "The remaining notes are on the crystal's structure and ground state.", "The gap in r²SCAN is typically 20 to 30% too narrow, by our tests."], "caution": "The crystal's structure or ground state is in some doubt; see the notes after the results.", "values": {"trapping_energy_eV": 0.0}, "structure": {"cell": {"a": 5.571, "c": 10.909}, "sites": [["Zn", "2a", 0, 0, 0], ["Al", "2b", 0, 0, 0.5], ["Al", "2c", 0, 0.5, 0.25], ["Se", "8g", 0.2385, 0.2511, 0.6313]], "relaxed_in": "r²SCAN", "starting_structure": "a measured one from the Crystallography Open Database"}, "ground_state": {"method": "r²SCAN", "program": "our DFT code", "energy_above_hull_meV_per_atom": 0, "magnetic_order": "none"}, "notes_on_the_results": {"notes": ["The supercell has 56 atoms, and its images lie 11.1 Å apart. In that cell, at one mean-value k-point, away from Γ, VASP relaxed three starting distortions with PBEsol, in which none bound the electron, and then the likeliest of them with r²SCAN. In r²SCAN, at that k-point, the undistorted cell's lowest empty orbital is 53% on Se, 30% on Zn and 17% on Al, counting only what lies within spheres about the atoms, which would miss much of it if it is s-like.", "No self-trapped electron was found. Held on and around one Se (one with 2 Al and 1 Zn neighbours), it costs 0.65 eV more than a free electron at the conduction-band bottom, and is on the verge of spreading out. So the trapping energy is given as 0. A large polaron, wider than the cell, isn't ruled out.", "The remaining notes are on the crystal's structure and ground state.", "Only estimates put some other structures of this formula higher, so one may still be lower. They rest partly on a stored DFT result in our DFT code's r²SCAN+rVV10, shifted by a fit to the scale of our DFT code's r²SCAN, and partly on a structure that a learned potential relaxed, and DFT didn't."]}, "run_times": {"this_property": ["Our DFT code, r²SCAN single point (7 atoms, 4×4×4 k-mesh): 7 s on 4 vCPUs (Intel Xeon 6975P-C).", "Our DFT code, r²SCAN DFPT Γ-point phonons, permittivity and Born charges with their ground state (7 atoms, 5×5×5 k-mesh, further k-points of its own for the field's response): 28 s on 16 vCPUs (AMD EPYC).", "pydefect, finite-size charge corrections: 3 s on 4 vCPUs (AMD EPYC)."]}}